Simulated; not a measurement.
{"formula": "NbAs", "space_group": "I4_1md", "property": "plasma frequency and Fermi velocity", "method": {"name": "r²SCAN", "program": "Our DFT code and BoltzTraP2 26.3.1", "known_error": "In our tests on 28 metals, its plasma frequencies missed the measured ones by 13% in the median and were mostly too high, most of all in the magnets Fe and FeSn, at 1.7 and 2.6 times the measured."}, "caution": "Some of these results are doubtful; see the notes after them.", "structure": {"cell": {"a": 3.458, "c": 11.763}, "sites": [["Nb", "4a", 0, 0, 0], ["As", "4a", 0, 0, 0.4178]], "relaxed_in": "r²SCAN", "starting_structure": "a measured one from the Crystallography Open Database"}, "values": {"plasma_frequency_eV": null, "rms_fermi_velocity_1e5_m_per_s": null, "resistivity_times_mean_free_path_1e-16_ohm_m2": null}, "ground_state": {"method": "r²SCAN", "program": "our DFT code", "energy_above_hull_meV_per_atom": 0, "magnetic_order": "none"}, "notes_on_the_results": {"notes": ["BoltzTraP2 interpolated the bands from 1826 irreducible k-points. The sums over the Fermi surface are at 300 K, without spin–orbit coupling. The plasma frequency is Drude's, unscreened. All electrons are taken to have one mean free path λ, which isn't calculated. Correlations that make electrons heavier are left out. The figures below failed a check, so they are only a guide, and aren't given as values.", "The plasma frequency is 1.24 eV in the ab plane and 0.64 along c, with a root mean square of 1.08. The root-mean-square velocity is 4.08 × 10⁵ m/s.", "The resistivity times λ is 149 × 10⁻¹⁶ Ω m² in the ab plane and 423 along c, with a harmonic mean of 190.", "These figures aren't settled: between the two densest k-meshes that were used, the lowest, the middle and the highest plasma frequency differ by 0.17, 0.38 and 0.38 eV, and their root mean square by 30%.", "These figures fail our check of the slopes at some points, where the interpolated ones are about 11% too shallow.", "The remaining notes are on the crystal's structure and ground state.", "Only estimates put some other structures of this formula higher, so one may still be lower. They rest partly on a stored DFT result in ABINIT's r²SCAN, shifted by a fit to the scale of our DFT code's r²SCAN, and partly on a structure that a learned potential relaxed, and DFT didn't.", "The ground state's bands, in r²SCAN, touch or overlap only slightly, and that functional can close a real gap."]}, "run_times": {"this_property": ["Our DFT code, r²SCAN single point with band energies, 6 runs (4 atoms, 800 k-points): from 11 s (bands at 264 k-points) to 33 s (bands at 638 k-points) on 4 vCPUs, summing to 1.9 min.", "Our DFT code, r²SCAN single point with band energies (4 atoms, 800 k-points, bands at 1,826 k-points): 30 s on 16 vCPUs (Intel Xeon).", "BoltzTraP2, band interpolation and Boltzmann transport, 4 runs (4 atoms): from 4 s (2 bands, 108 irreducible k-points) to 25 s (3 bands, 1,826 irreducible k-points) on 4 vCPUs (AMD EPYC), summing to 39 s.", "Together these used 18 vCPU-minutes."]}}